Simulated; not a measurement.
{"formula": "Ca2PtN2", "space_group": "I4/mmm", "property": "phonon spectrum", "method": {"name": "harmonic phonons by finite displacements in r²SCAN", "program": "The DFT code for the forces and phonopy 4.13 for the dynamical matrices, with our own scripts for the force constants, their interpolation and the sums", "known_error": "In our tests on crystals that r²SCAN makes magnetic metals, the highest optical frequency at Γ, without any longitudinal shift, was typically 4% from the measured one and at worst 19% (12 crystals), but it gave a stable ferromagnet (hcp Co) a large imaginary mode in two programs. Those tests had phonopy's usual interpolation, and not this one, which hasn't been tested against measurement. It's least sure for the softest sound waves, which it can make too stiff or too soft, and so for the displacements, above all in layers, chains or molecules."}, "notes": ["The force constants are from frozen waves at 5 distinct wavevectors, on a superlattice that is at least 7 Å across.", "Its magnetic state has less symmetry than its space group, as has any distortion that comes with it, which can split modes, and where it makes two kinds of one named point, the softer is listed.", "The electrons are smeared by 0.15 eV, which weakens any anomaly that comes from the Fermi surface.", "On a superlattice under 10 Å across the displacements may be off by 5% or more, since it has few of the long waves on which they rest.", "The sums over the modes are given whether or not the crystal survives to each temperature, and leave out anharmonicity, thermal expansion, the electrons' part and the spins' part.", "The k-points can move a metal's low modes far: in our tests a denser mesh raised one by half in one metal, and made a large imaginary one real in another.", "The spectrum is that of this magnetic state, and weak moments that the real metal lacks could hide an instability.", "An instability that the Fermi surface causes between the calculated wavevectors could be missed, as could a weak one to a uniform strain.", "The Debye temperature is that of a Debye spectrum with the same mean frequency, and can lie far from the usual one, which rests on the sound waves.", "Wavevectors q are in the reciprocal axes of the conventional cell.", "The values leave out spin–orbit coupling.", "The remaining notes are on the crystal's structure and ground state.", "The magnetic orders were compared without spin–orbit coupling, which is strong on Pt, and can change which is lowest.", "r²SCAN can choose the wrong magnetic order, or give one to a crystal that really has none."], "caution": "Some of these results are doubtful; see the notes after them.", "structure": {"cell": {"a": 3.59, "c": 12.476}, "sites": [["Ca", "4e", 0, 0, 0.3474], ["Pt", "2a", 0, 0, 0], ["N", "4e", 0, 0, 0.1533]], "relaxed_in": "r²SCAN", "starting_structure": "a calculated one, made by putting other elements into a structure from the Materials Project or the Crystallography Open Database and relaxing it with the learned potential PET-OMat"}, "values": {"has_imaginary_modes": false, "highest_frequency_cm-1": 760, "optical_frequencies_at_gamma_cm-1": [151, 151, 172, 173, 194, 266, 290, 296, 323, 345, 631, 760], "frequencies_at_zone_boundary_cm-1": {"q = (0, 0, 1)": [62, 67, 91, 92, 117, 191, 194, 231, 233, 278, 292, 341, 349, 722, 736], "q = (1/2, 1/2, 0)": [74, 81, 106, 198, 198, 202, 220, 251, 253, 293, 336, 338, 366, 669, 703], "q = (1/2, 0, 1/2)": [83, 85, 105, 170, 175, 184, 191, 241, 276, 291, 345, 372, 381, 676, 715]}, "dispersion_cm-1": {"(ζ, 0, 0)": {"ζ = 0": [0, 0, 0, 151, 151, 172, 173, 194, 266, 290, 296, 323, 345, 631, 760], "ζ = 1/4*": [59, 63, 83, 159, 177, 179, 196, 227, 250, 293, 329, 336, 364, 648, 744], "ζ = 1/2*": [83, 90, 100, 170, 176, 176, 199, 245, 277, 291, 345, 364, 387, 675, 716], "ζ = 3/4*": [75, 84, 106, 130, 164, 189, 206, 226, 248, 288, 328, 345, 365, 710, 712], "ζ = 1": [62, 67, 91, 92, 117, 191, 194, 231, 233, 278, 292, 341, 349, 722, 736]}, "(ζ, ζ, 0)": {"ζ = 0": [0, 0, 0, 151, 151, 172, 173, 194, 266, 290, 296, 323, 345, 631, 760], "ζ = 1/8*": [43, 51, 69, 165, 166, 170, 190, 209, 255, 295, 309, 336, 351, 640, 752], "ζ = 1/4*": [72, 78, 86, 173, 190, 200, 220, 221, 243, 302, 331, 355, 355, 655, 731], "ζ = 3/8*": [75, 83, 99, 185, 201, 214, 214, 244, 249, 297, 339, 345, 364, 665, 711], "ζ = 1/2": [74, 81, 106, 198, 198, 202, 220, 251, 253, 293, 336, 338, 366, 669, 703]}, "(0, 0, ζ)": {"ζ = 0": [0, 0, 0, 151, 151, 172, 173, 194, 266, 290, 296, 323, 345, 631, 760], "ζ = 1/4*": [17, 18, 44, 141, 141, 178, 179, 196, 266, 287, 295, 326, 346, 641, 760], "ζ = 1/2*": [34, 37, 82, 122, 123, 185, 188, 203, 261, 283, 295, 333, 347, 668, 757], "ζ = 3/4*": [52, 55, 103, 103, 108, 189, 192, 215, 249, 279, 293, 338, 348, 700, 749], "ζ = 1": [62, 67, 91, 92, 117, 191, 194, 231, 233, 278, 292, 341, 349, 722, 736]}}, "density_of_states": {"bin_width_cm-1": 40, "percent_of_modes": [0, 7, 13, 3, 18, 10, 9, 8, 12, 6, 0, 0, 0, 0, 0, 0, 5, 5, 3, 0]}, "mean_frequency_cm-1": 281, "mean_frequency_by_element_cm-1": {"Ca": 207, "Pt": 111, "N": 439}, "debye_temperature_of_the_mean_frequency_K": 539, "widest_gap_cm-1": 244, "branch_groups": [{"branches": 13, "range_cm-1": [0, 387], "kinetic_energy_percent": {"Ca": 46, "N": 32, "Pt": 22}}, {"branches": 2, "range_cm-1": [631, 760], "kinetic_energy_percent": {"N": 95}}], "zero_point_energy_meV_per_atom": 52.3, "vibrational_free_energy_meV_per_atom": {"50 K": 52, "100 K": 50, "200 K": 37, "298 K": 15, "600 K": -90, "1000 K": -286}, "vibrational_entropy_J_per_K_mol_atoms": {"50 K": 2.1, "100 K": 7.1, "200 K": 17.2, "298 K": 25.0, "600 K": 40.7, "1000 K": 53.0}, "isochoric_heat_capacity_J_per_K_mol_atoms": {"50 K": 4.3, "100 K": 10.8, "200 K": 17.9, "298 K": 20.9, "600 K": 23.7, "1000 K": 24.5}, "isochoric_specific_heat_at_298_K_J_per_g_K": 0.344, "mean_on_site_force_constant_N_per_m": {"Ca": 107, "Pt": 274, "N": 187}, "rms_displacement_along_one_axis_at_298_K_Å": {"Ca": 0.078, "Pt": 0.075, "N": 0.083}, "rms_displacement_along_one_axis_at_0_K_Å": {"Ca": 0.047, "Pt": 0.032, "N": 0.058}, "rms_displacement_by_axis_at_298_K_Å": {"Ca": {"c": 0.077, "perpendicular to c": 0.078}, "Pt": {"c": 0.065, "perpendicular to c": 0.079}, "N": {"c": 0.072, "perpendicular to c": 0.088}}}, "ground_state": {"method": "r²SCAN", "program": "dft", "energy_above_hull_meV_per_atom": 0, "magnetic_order": "antiferromagnetic"}, "notes_on_the_results": {"notes": ["For the interpolation, each force constant is shared among its pair's periodic images, with weights that fall as the seventh power of their distance, and the shares are then adjusted to meet Born and Huang's conditions of rotational invariance and zero stress. That leaves the modes at the superlattice's own wavevectors as they were calculated.", "The zone's boundary is listed only where a wave doubles the cell. The softest mode there has 88% of its kinetic energy on Pt, and moves the atoms mostly perpendicular to c. Pt moves furthest.", "It's calculated as a metal, without LO–TO splitting, so if the real crystal has a gap, the top of each band of modes may be too low.", "The forces are those of its calculated antiferromagnetic order at 0 K.", "The dispersion's lines are in the reciprocal axes of the conventional cell, and run from Γ up to the wave that doubles the primitive cell. A point with * is interpolated, which is least sure for the lowest branches, and can make a real mode imaginary, or an imaginary one real. On a superlattice under 10 Å across, a low mode with * can be off by half or more, as one was in our test of HfVGe. The moments make some equivalent directions unlike. Each line is only one of those, and its indices don't say which.", "The remaining notes are on the crystal's structure and ground state.", "Calculated moments can open a gap as narrow as this crystal's in one that is really a metal, as r²SCAN's do in TaSe₂, though a real gap may also be wider."]}, "run_times": {"this_property": ["r²SCAN single point, 25 runs (spin-polarised): from 15 s (10 atoms, 560 k-points) to 1.7 min (20 atoms, 280 k-points) on 16 vCPUs (AMD EPYC), summing to 21 min.", "phonopy, phonon spectrum and thermal properties from given force constants (5 atoms): 2 s on 4 vCPUs (AMD EPYC).", "phonopy, phonon spectrum and thermal properties from given force constants (5 atoms): 1 s on 1 vCPU (Intel Xeon).", "phonopy, phonon density of states from given force constants (5 atoms): 1 s on 1 vCPU (Intel Xeon).", "phonopy, phonon dispersion from given force constants (5 atoms): 1 s on 1 vCPU (Intel Xeon).", "Together these used 5.7 vCPU-hours."]}}